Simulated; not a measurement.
{"formula": "Sc6MnSn2", "space_group": "P-62m", "property": "magnetic ground state among collinear orders", "method": {"name": "r²SCAN", "program": "dft", "known_error": "On metals of V to Ni other than oxides and halides in our tests, it told rightly whether a magnet has a net moment or is an antiferromagnet in 82 of 96, made strong magnets' net moments 14% too large on average, and gave moments to 13 of 22 that have no magnetic order. Its competing phases and elements may have used any of our builds. Put on one zero, their energies agreed within 0.13 meV per atom in nine of ten, but about one magnetic run in fifty ended in another state."}, "notes": ["The moments are spins alone, and a site's is that within a sphere whose radius is about 0.4 of its atom's shortest bond.", "A label such as Sc1 counts that element's sites, in the structure's order.", "The values with spin–orbit coupling rest on a further run, with no atom moved and the spins started along c. All the others leave it out.", "The polarisation is averaged over about 0.1 eV.", "Moments that are too large can reverse the polarisation's sign, as they do in iron.", "In our tests r²SCAN made most magnetic metals' net moments too large, a few by over half. A weak moment can be several times too large, and even a large one may not be real."], "caution": "Some of these results are doubtful; see the notes after them.", "values": {"magnetic_order": "ferrimagnetic", "kind_of_order_is_decided_in_this_method": true, "net_moment_μB_per_formula_unit": 0.27, "magnetisation_T": 0.015, "site_moments_μB": {"Sc1": 0.37, "Sc2": 0.35, "Mn": -3.5, "Sn": -0.05}, "spin_polarisation_at_fermi_level_percent": 67, "with_spin_orbit": {"sizes_of_spin_moments_μB": {"Sc": 0.37, "Mn": 3.48}, "net_spin_moment_μB_per_formula_unit": 0.47}, "without_it_on_the_same_k_points": {"sizes_of_spin_moments_μB": {"Sc": 0.37, "Mn": 3.48}, "net_spin_moment_μB_per_formula_unit": 0.46}, "list_of_orders": [{"order": "parallel spins on Mn", "energy_meV_per_magnetic_atom": 0}, {"order": "spins opposed in none of the Mn–Mn pairs at 4.00 Å and 1/3 at 7.73 Å", "energy_meV_per_magnetic_atom": 60}, {"order": "spins opposed in none of the Mn–Mn pairs at 4.00 Å and 2/3 at 7.73 Å", "energy_meV_per_magnetic_atom": 113}, {"order": "spins opposed in all of the Mn–Mn pairs at 4.00 Å and none at 7.73 Å", "energy_meV_per_magnetic_atom": 118}]}, "structure": {"cell": {"a": 7.732, "c": 3.997}, "sites": [["Sc", "3f", 0.4013, 0, 0], ["Sc", "3g", 0.757, 0, 0.5], ["Mn", "1a", 0, 0, 0], ["Sn", "2d", "1/3", "2/3", 0.5]], "relaxed_in": "r²SCAN", "starting_structure": "a calculated one from the Alexandria database"}, "ground_state": {"method": "r²SCAN", "program": "dft", "energy_above_hull_meV_per_atom": 16}, "notes_on_the_results": {"notes": ["By their coarse meshes of k-points, the list's energies can be several meV off.", "The sites' moments are largely cancelled by an opposed spin that is spread over the other atoms and between them.", "This is the lowest state found from six collinear starts. The list's distances and energies, per Mn, are from rougher runs with fewer k-points, on the structure relaxed from parallel spins. With the two compared states relaxed and with the full k-points, the best other state of short period whose large spins aren't parallel (spins opposed in all of the pairs at 4.00 Å and none at 7.73 Å) lies 71 meV per Mn higher. An order that turns over less often, as with two layers up and two down, or unevenly, as with one spin in four, lies closer to parallel spins, at +60 meV per Mn in the rougher runs, but isn't counted as the best other state. The list leaves out further states, from +182 up.", "The best other state, which lay at +118 meV per Mn in the rougher runs, has relaxed into a structure that differs from the ground state's by a strain of up to 3.3%. A start with parallel spins that is relaxed from there reaches no clearly lower form."]}}